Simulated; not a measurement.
{"formula": "CsKSnSe2S", "space_group": "C2/m", "property": "Mössbauer parameters", "of": {"nucleus": "119Sn"}, "method": {"name": "r²SCAN+rVV10", "program": "dft", "known_error": "In our tests its isomer shifts missed 27 measured ones by 0.12 mm/s on average, and its splittings were typically a quarter off, and too large for tin(II)."}, "notes": ["The parameters are for atoms at rest. Velocities are for the γ ray of 23.87 keV. The splitting has the sign of eQVzz, for the excited level's tabulated quadrupole moment Q of −132 mb (Stone, IAEA, INDC(NDS)-0833, 2021).", "The isomer shift is against CaSnO₃ or SnO₂, from the density at the nucleus by a straight line that is fitted to the measured shifts of 27 sites. How well it ranks similar crystals hasn't been tested.", "Spin–orbit coupling is left out, which can move the gradients at and beside Sn. In our tests it moved some heavy elements' by next to nothing, and Bi's in Bi₂Se₃ by over half.", "Where the asymmetry is near 1, the signs and Vzz's axis say little.", "The remaining notes are on the crystal's structure and ground state.", "The gap in r²SCAN+rVV10 is typically 20 to 30% too narrow, by our tests."], "structure": {"cell": {"a": 14.416, "b": 7.131, "c": 10.403, "beta": 128.48}, "sites": [["Cs", "4i", 0.201, 0, 0.8283], ["K", "4i", 0.4164, 0, 0.642], ["Sn", "4i", 0.1278, 0, 0.1962], ["Se", "4i", 0.1221, 0, 0.4277], ["Se", "4i", 0.3231, 0, 0.2588], ["S", "4g", 0, 0.2548, 0]], "relaxed_in": "r²SCAN+rVV10", "starting_structure": "a calculated one from the Open Quantum Materials Database"}, "values": {"sites": {"Sn": {"isomer_shift_mm_per_s": 1.42, "quadrupole_splitting_mm_per_s": 1.2, "Vzz_1e21_V_per_m2": -12.8, "asymmetry": 0.93, "Vzz_axis": "at 27° to its shortest bond (to Se)"}}}, "ground_state": {"method": "r²SCAN+rVV10", "program": "dft", "energy_above_hull_meV_per_atom": 4, "magnetic_order": "none"}, "notes_on_the_results": {"notes": ["By Löwdin's projections, Sn's valence shell holds 1.19 s and 2.05 p electrons, of which the p orbital along the axis of Vzz holds 0.73 electrons, and the two across it 0.66 each on average. These counts move charge from anions to cations, so they compare only between sites with like neighbours, and to about 0.03 electron. In our tests an imbalance of under 0.2 electron followed the gradient poorly. In a few test crystals an s electron was worth about +3.6 mm/s of shift, and a p electron −0.4.", "The remaining notes are on the crystal's structure and ground state.", "The crystal's relaxation began in space group P-1 with 12 atoms in the primitive cell, and ended within 0.03 Å of the higher symmetry of space group C2/m."]}, "run_times": {"this_property": ["r²SCAN+rVV10 single point with electric field gradients (12 atoms, 120 k-points): 11 s on 16 vCPUs (AMD EPYC).", "r²SCAN+rVV10 single point (12 atoms, 120 k-points): 32 s on 16 vCPUs (Intel Xeon).", "Together these used 11 vCPU-minutes."]}}